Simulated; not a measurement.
{"material": "amorphous Y₂₈Zr₂₇Hf₂₄Al₂₁ oxide", "family": "amorphous high-κ oxides", "design": {"base": "Zr", "second": "Al", "second_percent": 21, "third": "Y", "third_percent": 28, "fourth": "Hf", "fourth_percent": 24, "nitrogen": 0}, "nominal_atomic_percent": {"Al": 7.62, "Hf": 8.71, "O": 63.7, "Y": 10.16, "Zr": 9.8}, "method": "The learned potential PET-MAD-S 1.6 cooled 6 melts of about 102 atoms (starting temperature 4000 to 4500 K) at 89 to 98 K/ps, with its pressure corrected to DFT's, to 45% of their starting temperature, and then to 300 K in a few ps. r²SCAN+rVV10 then relaxed each glass's atoms and volume at 0 K. Springs kept the hot anions from pairing. So fast a quench leaves more disorder than a real glass has, and the composition may really crystallise or unmix. VASP then calculated the cells in r²SCAN+rVV10 at one k-point, without spin. A cell counts as relaxed if no force is over 0.15 eV/Å. A learned potential proposes how the ions follow a strain or a field, and directions in which it slides are pinned. That can leave one cell's modulus a fifth too high. The moduli are Voigt's averages, an upper bound. Neighbours are counted within 1.32 times the cation's usual distance to its three nearest anions, and their means are over the cations. The mean bond length averages each kind of bond's median. The formation energy is from the elements' crystals and molecules, whose runs had their own cutoff and k-meshes, with no correction. The electrons' responses are plain r²SCAN's. The spectrum is of independent electrons on a finer mesh, with the empty bands raised by HSE06's shift. Tauc's line is fitted where α is 30,000 to 200,000 per cm, and no gap is given where it ends well below the cells' lowest transitions. The index is at 633 nm, from ε∞ in a finite field, with that spectrum's dispersion.", "check_against_measurements": {"summary": "Against measurements on dense films and bulk glasses of oxides and oxynitrides, this method's mean error, and its root-mean-square error in a change, were: density 1% low and 5% (45 cases); Young's modulus 18% low and 21% (29 cases); index 1% high and 3% (34 cases); dielectric constant κ 3% low and 37% (76 cases); Tauc gap 13% low and 23% (31 cases, and 1 with no value). Over amorphous materials of all sorts, they were 1% high and 2% for 50 bond lengths, and 1% high and 13% for 53 coordination numbers. No formation energy or thermal conductivity was compared.", "properties": {"density": {"bar": "met", "least_change_taken_as_resolved": "12%"}, "Young's modulus": {"bar": "missed, with an error in a change of 21% (23% among films), against a bar of 11% and 64% for predicting no change", "least_change_taken_as_resolved": "26%"}, "refractive index": {"bar": "missed, with an error in a change of 4.1% among films, against a bar of 3.5% and 19% for predicting no change", "least_change_taken_as_resolved": "7%"}, "dielectric constant κ": {"bar": "missed, with an error in a change of 37% (45% among films), against a bar of 15% and 90% for predicting no change", "least_change_taken_as_resolved": "57%"}, "Tauc gap": {"bar": "missed, with an error in a change of 23%, against a bar of 9% and 39% for predicting no change", "least_change_taken_as_resolved": "26%"}, "mean bond length": {"bar": "missed, with an error in a change of 2.7% among films, against a bar of 2% and 22% for predicting no change", "least_change_taken_as_resolved": "4%"}, "mean coordination number": {"bar": "missed, with an error in a change of 13% (15% among films), against a bar of 10% and 69% for predicting no change", "least_change_taken_as_resolved": "17%"}}}, "density_g_per_cm3": {"mean": 6.029, "standard_error": 0.038, "cells": 6}, "youngs_modulus_gpa": {"mean": 129.3, "standard_error": 4.584, "cells": 6}, "refractive_index": {"mean": 2.009, "standard_error": 0.007, "cells": 4}, "static_dielectric_constant": {"mean": 17.181, "standard_error": 0.57, "cells": 4}, "tauc_gap_ev": {"mean": 5.372, "standard_error": 0.015, "cells": 4}, "mean_coordination": {"mean": 6.077, "standard_error": 0.059, "cells": 6}, "mean_bond_length_angstrom": {"mean": 2.131, "standard_error": 0.004, "cells": 6}, "formation_energy_ev_per_atom": {"mean": -3.663, "standard_error": 0.005, "cells": 6}, "reuss_lower_bound_on_youngs_modulus_gpa": 105.346, "neighbours": {"Al": {"O": {"number": 4.543, "median_distance_angstrom": 1.799}}, "Hf": {"O": {"number": 6.245, "median_distance_angstrom": 2.102}}, "O": {"Al": {"number": 0.539, "median_distance_angstrom": 1.799}, "Hf": {"number": 0.853, "median_distance_angstrom": 2.102}, "Y": {"number": 1.106, "median_distance_angstrom": 2.322}, "Zr": {"number": 0.964, "median_distance_angstrom": 2.121}}, "Y": {"O": {"number": 6.919, "median_distance_angstrom": 2.322}}, "Zr": {"O": {"number": 6.233, "median_distance_angstrom": 2.121}}}, "spectrum": {"note": "Near and below the gap it includes the defect states that so fast a quench leaves.", "photon_energy_ev": [4.4, 4.9, 5.4, 5.9, 6.4, 6.9, 7.4, 7.9, 8.4], "epsilon_2": [0.0, 0.0, 0.033, 0.353, 1.118, 2.325, 3.337, 4.159, 4.756]}, "notes_on_the_results": {"remarks": ["HSE06's highest filled and lowest empty levels at Γ, which may be a defect's, lie 5.26, 5.34, 5.38, 5.08 eV apart in the cells. It puts the six levels on each side of the gap 1.14 eV further apart, on average, than r²SCAN does.", "Tauc's line is fitted to the cells' mean r²SCAN spectrum of independent electrons, raised by that much, where α is 30,000 to 200,000 cm⁻¹. α first reaches 10,000 cm⁻¹ at 5.60 eV and 100,000 cm⁻¹ at 6.25 eV.", "The cells' own indices are 1.996, 2.003, 2.010, 2.029, and those cells' mean density is 6.000 g/cm³."]}, "run_times": ["melt and quench on the learned potential PET-MAD-S 1.6 (with VASP's single points, to correct its pressure), 6 runs (99 to 102 atoms): 3,304 to 4,461 s each on 4 vCPUs (Intel Xeon).", "r²SCAN+rVV10 relaxation in VASP, 6 runs (99 to 102 atoms): 214 to 658 s each on 16 vCPUs (AMD EPYC, Intel Xeon).", "r²SCAN response to a field in VASP, 4 runs (99 to 102 atoms): 805 to 1,023 s each on 16 vCPUs (AMD EPYC, Intel Xeon).", "r²SCAN+rVV10 force constants in VASP, 4 runs (99 to 102 atoms): 371 to 603 s each on 16 vCPUs (AMD EPYC).", "r²SCAN+rVV10 elastic constants in VASP, 6 runs (99 to 102 atoms): 714 to 2,378 s each on 16 vCPUs (AMD EPYC, Intel Xeon).", "HSE06 levels in VASP, 4 runs (99 to 102 atoms): 168 to 339 s each on 16 vCPUs (AMD EPYC, Intel Xeon).", "r²SCAN optical spectrum in VASP, 4 runs (99 to 102 atoms): 502 to 825 s each on 16 vCPUs (AMD EPYC)."]}